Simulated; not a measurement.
{"formula": "Ti3Pt2Zn2", "space_group": "Cmmm", "property": "altermagnetism and spin splitting", "method": {"name": "r²SCAN", "program": "dft", "known_error": "Its classing of a given order agreed with a second analysis for all 137 antiferromagnets in our tests, so it is as sure as the calculated order and structure."}, "notes": ["In the calculated order, spins are parallel out to 3.92 Å, and opposed in all of the Ti1–Ti1 pairs at 4.05 Å and in all of the Ti2–Ti2 pairs at 4.05 Å. An element's sites are numbered as they come in the structure. The real crystal's pattern can be another.", "The values leave out spin–orbit coupling.", "The remaining notes are on the crystal's structure and ground state.", "r²SCAN can give a metal moments that are too large, or that the real one lacks, and can choose the wrong order."], "structure": {"cell": {"a": 4.047, "b": 18.523, "c": 2.819}, "sites": [["Ti", "2a", 0, 0, 0], ["Ti", "4i", 0, 0.1473, 0], ["Pt", "4j", 0, 0.4241, 0.5], ["Zn", "4j", 0, 0.2841, 0.5]], "relaxed_in": "r²SCAN", "starting_structure": "a calculated one from the Alexandria database"}, "values": {"is_altermagnet": false, "largest_spin_moment_within_a_sphere_μB": 0.72}, "ground_state": {"method": "r²SCAN", "program": "dft", "energy_above_hull_meV_per_atom": 64, "magnetic_order": "antiferromagnetic"}, "notes_on_the_results": {"notes": ["It isn't an altermagnet, since a translation takes one spin's atoms to the other's, which makes the two spins' bands the same at every k-point. None of the orders that were searched is one."]}}